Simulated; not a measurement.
{"material": "amorphous Pr₀.₇Al₀.₃O₁.₅ on 4H-SiC", "family": "amorphous insulators on GaN and silicon carbide", "design": {"channel": "4H-SiC", "host": "Pr", "guest": "Al", "share": 0.3, "nitrogen": 0}, "what": "one periodic stack of amorphous Pr₀.₇Al₀.₃O₁.₅ and 4H-SiC(0001), with two interfaces", "formula": "Al12Pr28C120H24O72Si120", "method": "Quenched from the melt with the learned potential PET-MAD, and partly relaxed in r²SCAN (our DFT code) with the channel's inner planes held. The barriers use this stack's line-up, HSE06 edges for the channel, and dielectric-dependent PBE0 edges for the vibrating glass. The channel is two mirrored halves, whose backs are capped with hydrogen and face each other across a gap.", "check_against_measurements": {"summary": "Barriers for holes were compared with 18 photoemission values from three groups, mostly of simple oxides on GaN. A change of insulator within one group's values was 0.63 eV off, against 1.03 eV for predicting no change, but among the metal oxides alone it was hardly better than predicting no change. Barriers for electrons failed the same check (1.6 eV off, no better than no change), and oxynitrides, the interface's own dipole and the other properties are unchecked.", "properties": {"barrier for holes": {"bar": "missed, with an error in a change of 0.63 eV, where 0.5 was allowed and predicting no change gives 1.03", "least_change_taken_as_resolved": "0.65 eV"}}, "failed": {"barrier for electrons": "an error in a change of 1.63 eV, against a bar of 0.50 and 1.60 for predicting no change"}}, "known_limit": "Against 12 measured cases on GaN and SiC, ten of this method's conduction edges were within about 0.8 eV, as often high as low. MgO's was about 3 eV too low, and that of an oxide of Al and Ti 1.5 eV too high. So a change in the barrier for electrons between insulators was no better than predicting none. Where our DFT code holds a lanthanide's 4f shell in the core, it uses pslibrary's PAW files with an added f projector. That projector was set by agreement with VASP, so a repeat in VASP isn't wholly independent.", "caveats": ["The learned potential treated Pr as La. DFT has Pr with its 4f shell in the core, so the edges leave out any 4f levels.", "By our own rule, a cell is partly crystallised if its cations' strongest Bragg peak is over half a perfect crystal's. Glassy ones have 0.15 to 0.4 of it, and some lie between.", "The hybrid's gaps of these glasses can miss those of real films by about 2 eV either way. Silica's is 9.9 eV against a measured 8.9 (Afanas'ev and Stesmans, 2000), and MgO's barriers on GaN are 2.3 eV for holes and 0.1 for electrons, against a measured 1.2 and 2.8 (Supardan and colleagues, 2019)."], "quench_ps": 13.8, "partly_crystallised": false, "strongest_bragg_peak_of_the_cations": 0.337, "barriers_ev": {"electrons": 0.347, "holes": 1.861}, "r2scan_gap_at_one_k_point_ev": 0.868, "largest_force_left_ev_angstrom": 0.075, "structure_from_learned_potential": {"lattice_angstrom": [[9.228, 5.328, 0.0], [-9.228, 5.328, 0.0], [0.0, 0.0, 47.393]], "sites_fractional": [["Si", 0.9994, 0.4992, 0.5791], ["Si", 0.1645, 0.8321, 0.578], ["Si", 0.0025, 0.0044, 0.5789], ["Si", 0.1684, 0.3347, 0.5793], ["Si", 0.3313, 0.6655, 0.5766], ["Si", 0.331, 0.1644, 0.5754], ["Si", 0.5029, 0.5007, 0.5789], ["Si", 0.6633, 0.8341, 0.5803], ["Si", 0.494, 0.9984, 0.5793], ["Si", 0.6604, 0.3251, 0.5775], ["Si", 0.8345, 0.6803, 0.5776], ["Si", 0.8308, 0.1662, 0.5798], ["C", 0.1642, 0.6655, 0.5648], ["C", 0.3315, 0.9971, 0.5638], ["C", 0.1663, 0.1692, 0.5644], ["C", 0.3347, 0.5, 0.5651], ["C", 0.4988, 0.8351, 0.5657], ["C", 0.4986, 0.3329, 0.5641], ["C", 0.6642, 0.6699, 0.5649], ["C", 0.8317, 0.9992, 0.5661], ["C", 0.663, 0.1612, 0.5648], ["C", 0.8306, 0.5024, 0.5666], ["C", 0.003, 0.8384, 0.5642], ["C", 0.9994, 0.3328, 0.5657], ["Si", 0.1663, 0.6662, 0.525], ["Si", 0.3333, 0.9992, 0.5247], ["Si", 0.166, 0.1672, 0.525], ["Si", 0.3335, 0.5, 0.5253], ["Si", 0.5001, 0.8338, 0.5255], ["Si", 0.5, 0.3337, 0.5248], ["Si", 0.6661, 0.6675, 0.5253], ["Si", 0.8327, 0.9997, 0.5259], ["Si", 0.6658, 0.165, 0.5253], ["Si", 0.8328, 0.5005, 0.5259], ["Si", 0.0006, 0.8345, 0.525], ["Si", 0.9997, 0.3329, 0.5258], ["C", 0.1667, 0.5, 0.5119], ["C", 0.3333, 0.8333, 0.5119], ["C", 0.1667, 1.0, 0.5119], ["C", 0.3333, 0.3333, 0.5119], ["C", 0.5, 0.6667, 0.5119], ["C", 0.5, 0.1667, 0.5119], ["C", 0.6667, 0.5, 0.5119], ["C", 0.8333, 0.8333, 0.5119], ["C", 0.6667, 1.0, 0.5119], ["C", 0.8333, 0.3333, 0.5119], ["C", 0.0, 0.6667, 0.5119], ["C", 0.0, 0.1667, 0.5119], ["Si", 0.1667, 0.5, 0.472], ["Si", 0.3333, 0.8333, 0.472], ["Si", 0.1667, 1.0, 0.472], ["Si", 0.3333, 0.3333, 0.472], ["Si", 0.5, 0.6667, 0.472], ["Si", 0.5, 0.1667, 0.472], ["Si", 0.6667, 0.5, 0.472], ["Si", 0.8333, 0.8333, 0.472], ["Si", 0.6667, 1.0, 0.472], ["Si", 0.8333, 0.3333, 0.472], ["Si", 0.0, 0.6667, 0.472], ["Si", 0.0, 0.1667, 0.472], ["C", 0.1667, 0.6667, 0.4587], ["C", 0.3333, 0.0, 0.4587], ["C", 0.1667, 0.1667, 0.4587], ["C", 0.3333, 0.5, 0.4587], ["C", 0.5, 0.8333, 0.4587], ["C", 0.5, 0.3333, 0.4587], ["C", 0.6667, 0.6667, 0.4587], ["C", 0.8333, 0.0, 0.4587], ["C", 0.6667, 0.1667, 0.4587], ["C", 0.8333, 0.5, 0.4587], ["C", 0.0, 0.8333, 0.4587], ["C", 0.0, 0.3333, 0.4587], ["Si", 0.1667, 0.6667, 0.4188], ["Si", 0.3333, 0.0, 0.4188], ["Si", 0.1667, 0.1667, 0.4188], ["Si", 0.3333, 0.5, 0.4188], ["Si", 0.5, 0.8333, 0.4188], ["Si", 0.5, 0.3333, 0.4188], ["Si", 0.6667, 0.6667, 0.4188], ["Si", 0.8333, 0.0, 0.4188], ["Si", 0.6667, 0.1667, 0.4188], ["Si", 0.8333, 0.5, 0.4188], ["Si", 0.0, 0.8333, 0.4188], ["Si", 0.0, 0.3333, 0.4188], ["C", 1.0, 0.5, 0.4057], ["C", 0.1667, 0.8333, 0.4057], ["C", 0.0, 0.0, 0.4057], ["C", 0.1667, 0.3333, 0.4057], ["C", 0.3333, 0.6667, 0.4057], ["C", 0.3333, 0.1667, 0.4057], ["C", 0.5, 0.5, 0.4057], ["C", 0.6667, 0.8333, 0.4057], ["C", 0.5, 1.0, 0.4057], ["C", 0.6667, 0.3333, 0.4057], ["C", 0.8333, 0.6667, 0.4057], ["C", 0.8333, 0.1667, 0.4057], ["Si", 1.0, 0.5, 0.3657], ["Si", 0.1667, 0.8333, 0.3657], ["Si", 0.0, 0.0, 0.3657], ["Si", 0.1667, 0.3333, 0.3657], ["Si", 0.3333, 0.6667, 0.3657], ["Si", 0.3333, 0.1667, 0.3657], ["Si", 0.5, 0.5, 0.3657], ["Si", 0.6667, 0.8333, 0.3657], ["Si", 0.5, 1.0, 0.3657], ["Si", 0.6667, 0.3333, 0.3657], ["Si", 0.8333, 0.6667, 0.3657], ["Si", 0.8333, 0.1667, 0.3657], ["C", 0.1667, 0.6667, 0.3524], ["C", 0.3333, 0.0, 0.3524], ["C", 0.1667, 0.1667, 0.3524], ["C", 0.3333, 0.5, 0.3524], ["C", 0.5, 0.8333, 0.3524], ["C", 0.5, 0.3333, 0.3524], ["C", 0.6667, 0.6667, 0.3524], ["C", 0.8333, 0.0, 0.3524], ["C", 0.6667, 0.1667, 0.3524], ["C", 0.8333, 0.5, 0.3524], ["C", 0.0, 0.8333, 0.3524], ["C", 0.0, 0.3333, 0.3524], ["H", 0.1667, 0.6667, 0.3298], ["H", 0.3333, 0.0, 0.3298], ["H", 0.1667, 0.1667, 0.3298], ["H", 0.3333, 0.5, 0.3298], ["H", 0.5, 0.8333, 0.3298], ["H", 0.5, 0.3333, 0.3298], ["H", 0.6667, 0.6667, 0.3298], ["H", 0.8333, 0.0, 0.3298], ["H", 0.6667, 0.1667, 0.3298], ["H", 0.8333, 0.5, 0.3298], ["H", 0.0, 0.8333, 0.3298], ["H", 0.0, 0.3333, 0.3298], ["Si", 0.9974, 0.4999, 0.9982], ["Si", 0.1695, 0.837, 0.9985], ["Si", 0.0065, 0.0068, 0.0028], ["Si", 0.168, 0.3379, 0.9995], ["Si", 0.3284, 0.6658, 0.9994], ["Si", 0.3378, 0.1707, 0.0014], ["Si", 0.5012, 0.508, 0.9998], ["Si", 0.6722, 0.8372, 0.0009], ["Si", 0.5047, 0.0002, 0.9986], ["Si", 0.6671, 0.3342, 0.9988], ["Si", 0.8365, 0.6713, 0.9997], ["Si", 0.8355, 0.1683, 0.9994], ["C", 0.1637, 0.6682, 0.0124], ["C", 0.3372, 0.0019, 0.0124], ["C", 0.1712, 0.1722, 0.014], ["C", 0.3331, 0.5025, 0.0132], ["C", 0.5014, 0.8328, 0.0123], ["C", 0.5028, 0.3389, 0.0127], ["C", 0.6702, 0.6701, 0.0134], ["C", 0.8371, 0.0033, 0.0138], ["C", 0.668, 0.168, 0.0126], ["C", 0.8331, 0.5024, 0.0121], ["C", 0.0035, 0.8369, 0.0132], ["C", 0.0011, 0.3363, 0.0126], ["Si", 0.1658, 0.6667, 0.0526], ["Si", 0.3342, 0.9999, 0.0528], ["Si", 0.1675, 0.1679, 0.0537], ["Si", 0.333, 0.5004, 0.053], ["Si", 0.5001, 0.8332, 0.0527], ["Si", 0.5008, 0.3345, 0.0529], ["Si", 0.6672, 0.667, 0.0533], ["Si", 0.8337, 0.0006, 0.0536], ["Si", 0.6667, 0.1669, 0.0527], ["Si", 0.8333, 0.5003, 0.0526], ["Si", 0.0007, 0.8334, 0.0533], ["Si", 0.0003, 0.3343, 0.0527], ["C", 0.1667, 0.5, 0.0663], ["C", 0.3333, 0.8333, 0.0663], ["C", 0.1667, 1.0, 0.0663], ["C", 0.3333, 0.3333, 0.0663], ["C", 0.5, 0.6667, 0.0663], ["C", 0.5, 0.1667, 0.0663], ["C", 0.6667, 0.5, 0.0663], ["C", 0.8333, 0.8333, 0.0663], ["C", 0.6667, 1.0, 0.0663], ["C", 0.8333, 0.3333, 0.0663], ["C", 0.0, 0.6667, 0.0663], ["C", 0.0, 0.1667, 0.0663], ["Si", 0.1667, 0.5, 0.1063], ["Si", 0.3333, 0.8333, 0.1063], ["Si", 0.1667, 1.0, 0.1063], ["Si", 0.3333, 0.3333, 0.1063], ["Si", 0.5, 0.6667, 0.1063], ["Si", 0.5, 0.1667, 0.1063], ["Si", 0.6667, 0.5, 0.1063], ["Si", 0.8333, 0.8333, 0.1063], ["Si", 0.6667, 1.0, 0.1063], ["Si", 0.8333, 0.3333, 0.1063], ["Si", 0.0, 0.6667, 0.1063], ["Si", 0.0, 0.1667, 0.1063], ["C", 0.1667, 0.6667, 0.1196], ["C", 0.3333, 0.0, 0.1196], ["C", 0.1667, 0.1667, 0.1196], ["C", 0.3333, 0.5, 0.1196], ["C", 0.5, 0.8333, 0.1196], ["C", 0.5, 0.3333, 0.1196], ["C", 0.6667, 0.6667, 0.1196], ["C", 0.8333, 0.0, 0.1196], ["C", 0.6667, 0.1667, 0.1196], ["C", 0.8333, 0.5, 0.1196], ["C", 0.0, 0.8333, 0.1196], ["C", 0.0, 0.3333, 0.1196], ["Si", 0.1667, 0.6667, 0.1594], ["Si", 0.3333, 0.0, 0.1594], ["Si", 0.1667, 0.1667, 0.1594], ["Si", 0.3333, 0.5, 0.1594], ["Si", 0.5, 0.8333, 0.1594], ["Si", 0.5, 0.3333, 0.1594], ["Si", 0.6667, 0.6667, 0.1594], ["Si", 0.8333, 0.0, 0.1594], ["Si", 0.6667, 0.1667, 0.1594], ["Si", 0.8333, 0.5, 0.1594], ["Si", 0.0, 0.8333, 0.1594], ["Si", 0.0, 0.3333, 0.1594], ["C", 1.0, 0.5, 0.1726], ["C", 0.1667, 0.8333, 0.1726], ["C", 0.0, 0.0, 0.1726], ["C", 0.1667, 0.3333, 0.1726], ["C", 0.3333, 0.6667, 0.1726], ["C", 0.3333, 0.1667, 0.1726], ["C", 0.5, 0.5, 0.1726], ["C", 0.6667, 0.8333, 0.1726], ["C", 0.5, 1.0, 0.1726], ["C", 0.6667, 0.3333, 0.1726], ["C", 0.8333, 0.6667, 0.1726], ["C", 0.8333, 0.1667, 0.1726], ["Si", 1.0, 0.5, 0.2125], ["Si", 0.1667, 0.8333, 0.2125], ["Si", 0.0, 0.0, 0.2125], ["Si", 0.1667, 0.3333, 0.2125], ["Si", 0.3333, 0.6667, 0.2125], ["Si", 0.3333, 0.1667, 0.2125], ["Si", 0.5, 0.5, 0.2125], ["Si", 0.6667, 0.8333, 0.2125], ["Si", 0.5, 1.0, 0.2125], ["Si", 0.6667, 0.3333, 0.2125], ["Si", 0.8333, 0.6667, 0.2125], ["Si", 0.8333, 0.1667, 0.2125], ["C", 0.1667, 0.6667, 0.2258], ["C", 0.3333, 0.0, 0.2258], ["C", 0.1667, 0.1667, 0.2258], ["C", 0.3333, 0.5, 0.2258], ["C", 0.5, 0.8333, 0.2258], ["C", 0.5, 0.3333, 0.2258], ["C", 0.6667, 0.6667, 0.2258], ["C", 0.8333, 0.0, 0.2258], ["C", 0.6667, 0.1667, 0.2258], ["C", 0.8333, 0.5, 0.2258], ["C", 0.0, 0.8333, 0.2258], ["C", 0.0, 0.3333, 0.2258], ["H", 0.1667, 0.6667, 0.2484], ["H", 0.3333, 0.0, 0.2484], ["H", 0.1667, 0.1667, 0.2484], ["H", 0.3333, 0.5, 0.2484], ["H", 0.5, 0.8333, 0.2484], ["H", 0.5, 0.3333, 0.2484], ["H", 0.6667, 0.6667, 0.2484], ["H", 0.8333, 0.0, 0.2484], ["H", 0.6667, 0.1667, 0.2484], ["H", 0.8333, 0.5, 0.2484], ["H", 0.0, 0.8333, 0.2484], ["H", 0.0, 0.3333, 0.2484], ["O", 0.4919, 0.5546, 0.9025], ["Pr", 0.0873, 0.3845, 0.7586], ["Pr", 0.5333, 0.393, 0.9319], ["O", 0.8909, 0.7749, 0.814], ["Pr", 0.0223, 0.6632, 0.9293], ["O", 0.0698, 0.5795, 0.7455], ["O", 0.1672, 0.3227, 0.9649], ["Pr", 0.8755, 0.125, 0.8267], ["O", 0.6498, 0.8346, 0.615], ["O", 0.5343, 0.9081, 0.6777], ["O", 0.3547, 0.8186, 0.9062], ["O", 0.0095, 0.0131, 0.6129], ["Al", 0.16, 0.1121, 0.7789], ["Pr", 0.8518, 0.8998, 0.6466], ["Pr", 0.8196, 0.2863, 0.9304], ["O", 0.0801, 0.1915, 0.7992], ["O", 0.422, 0.671, 0.8351], ["Pr", 0.4797, 0.8704, 0.8628], ["O", 0.2361, 0.1988, 0.9171], ["O", 0.1845, 0.343, 0.6134], ["O", 0.3655, 0.5132, 0.6682], ["O", 0.0156, 0.0146, 0.9664], ["Pr", 0.9686, 0.528, 0.8593], ["Pr", 0.5367, 0.2586, 0.8595], ["O", 0.5063, 0.9897, 0.9639], ["O", 0.6268, 0.9666, 0.8164], ["O", 0.7684, 0.5185, 0.9085], ["Al", 0.7488, 0.5961, 0.8131], ["O", 0.6471, 0.301, 0.6112], ["O", 0.8738, 0.4009, 0.6675], ["O", 0.816, 0.2381, 0.7803], ["Al", 0.2408, 0.5966, 0.8232], ["O", 0.1388, 0.4347, 0.8437], ["O", 0.156, 0.7004, 0.8244], ["O", 0.2889, 0.5128, 0.7278], ["Pr", 0.7921, 0.5105, 0.6354], ["O", 0.8801, 0.8804, 0.9166], ["O", 0.9807, 0.4919, 0.9636], ["O", 0.9426, 0.1894, 0.9014], ["O", 0.4721, 0.8727, 0.7594], ["Al", 0.991, 0.1402, 0.6969], ["O", 0.4882, 0.1364, 0.7447], ["O", 0.1845, 0.249, 0.6924], ["O", 0.3906, 0.0193, 0.8448], ["O", 0.0049, 0.7473, 0.8773], ["O", 0.5889, 0.5559, 0.7944], ["Pr", 0.3661, 0.0092, 0.9313], ["Al", 0.1738, 0.1748, 0.9517], ["O", 0.5115, 0.4951, 0.6129], ["Pr", 0.1874, 0.3576, 0.8904], ["O", 0.6619, 0.3298, 0.9643], ["Al", 0.8958, 0.8945, 0.7355], ["Pr", 0.0366, 0.7397, 0.7762], ["O", 0.8278, 0.5072, 0.794], ["O", 0.3141, 0.6584, 0.9654], ["O", 0.1955, 0.9878, 0.7972], ["Pr", 0.7393, 0.6841, 0.8817], ["Pr", 0.344, 0.3899, 0.8152], ["O", 0.7614, 0.6096, 0.6776], ["Pr", 0.9624, 0.6162, 0.7052], ["Al", 0.3293, 0.4283, 0.7018], ["O", 0.6803, 0.9023, 0.887], ["Pr", 0.4129, 0.7307, 0.6459], ["O", 0.9365, 0.9539, 0.6994], ["Al", 0.7576, 0.3255, 0.804], ["Al", 0.3055, 0.993, 0.6287], ["O", 0.506, 0.5289, 0.9655], ["Pr", 0.2778, 0.0776, 0.7127], ["Pr", 0.3295, 0.7446, 0.7178], ["O", 0.6995, 0.5145, 0.8463], ["O", 0.3256, 0.1455, 0.6095], ["Pr", 0.3693, 0.3117, 0.6451], ["O", 0.8502, 0.6986, 0.9645], ["O", 0.3235, 0.2707, 0.7702], ["O", 0.9359, 0.2152, 0.7234], ["O", 0.8231, 0.1689, 0.6137], ["O", 0.1723, 0.8368, 0.6123], ["O", 0.5586, 0.192, 0.9052], ["Pr", 0.5758, 0.3849, 0.7569], ["O", 0.7958, 0.294, 0.8385], ["O", 0.8405, 0.7149, 0.6112], ["Pr", 0.5715, 0.7692, 0.7872], ["O", 0.8359, 0.1613, 0.9654], ["O", 0.1694, 0.8435, 0.9637], ["O", 0.2999, 0.0465, 0.6628], ["O", 0.072, 0.0204, 0.7487], ["Pr", 0.4315, 0.0193, 0.7934], ["Pr", 0.4864, 0.7303, 0.9345], ["O", 0.0407, 0.486, 0.9016], ["O", 0.1989, 0.6471, 0.6741], ["O", 0.9473, 0.0062, 0.8604], ["O", 0.473, 0.3976, 0.7097], ["O", 0.1874, 0.8462, 0.7216], ["O", 0.4678, 0.9878, 0.6149], ["O", 0.8773, 0.723, 0.7414], ["O", 0.273, 0.5433, 0.7901], ["O", 0.5792, 0.3176, 0.6643], ["O", 0.3159, 0.2613, 0.8552], ["Al", 0.8689, 0.0079, 0.8936], ["O", 0.6965, 0.8449, 0.9657], ["Pr", 0.0675, 0.3982, 0.651], ["Pr", 0.1211, 0.9411, 0.847], ["Pr", 0.6765, 0.1517, 0.6517], ["O", 0.5695, 0.2614, 0.8039], ["O", 0.9047, 0.1381, 0.6651], ["O", 0.7334, 0.4116, 0.7204], ["Pr", 0.6981, 0.0962, 0.7393], ["Al", 0.8578, 0.8602, 0.9525], ["Al", 0.6383, 0.4375, 0.6929], ["O", 0.3283, 0.1726, 0.9663], ["O", 0.7544, 0.9125, 0.7511], ["O", 0.0031, 0.5028, 0.6132]]}, "structure_after_r2scan": {"lattice_angstrom": [[9.228, 5.328, 0.0], [-9.228, 5.328, 0.0], [0.0, 0.0, 47.393]], "sites_fractional": [["Si", 0.9968, 0.4957, 0.5797], ["Si", 0.1646, 0.8317, 0.5783], ["Si", 0.0012, 0.0021, 0.5799], ["Si", 0.1665, 0.3316, 0.5795], ["Si", 0.3306, 0.6632, 0.5703], ["Si", 0.3299, 0.1629, 0.5756], ["Si", 0.5054, 0.498, 0.5796], ["Si", 0.6631, 0.8314, 0.581], ["Si", 0.4936, 0.9981, 0.5795], ["Si", 0.659, 0.3217, 0.5778], ["Si", 0.8347, 0.6776, 0.5784], ["Si", 0.8314, 0.166, 0.5802], ["C", 0.1628, 0.6634, 0.5651], ["C", 0.3311, 0.9961, 0.564], ["C", 0.165, 0.1671, 0.5647], ["C", 0.3353, 0.4981, 0.5656], ["C", 0.4979, 0.8332, 0.5662], ["C", 0.4979, 0.3306, 0.5643], ["C", 0.6646, 0.6682, 0.5654], ["C", 0.8306, 0.9978, 0.5668], ["C", 0.663, 0.159, 0.565], ["C", 0.8297, 0.5, 0.567], ["C", 0.0026, 0.8363, 0.5648], ["C", 0.9994, 0.3319, 0.5659], ["Si", 0.1651, 0.6659, 0.5244], ["Si", 0.3332, 0.9996, 0.5248], ["Si", 0.1652, 0.1663, 0.5252], ["Si", 0.3338, 0.4989, 0.5246], ["Si", 0.5009, 0.8345, 0.5247], ["Si", 0.5002, 0.3333, 0.525], ["Si", 0.6667, 0.6672, 0.5256], ["Si", 0.833, 0.9993, 0.5263], ["Si", 0.6656, 0.1648, 0.5254], ["Si", 0.8322, 0.4996, 0.5261], ["Si", 0.0007, 0.8347, 0.5253], ["Si", 0.9992, 0.3321, 0.5259], ["C", 0.1667, 0.5, 0.5119], ["C", 0.3333, 0.8333, 0.5119], ["C", 0.1667, 1.0, 0.5119], ["C", 0.3333, 0.3333, 0.5119], ["C", 0.5, 0.6667, 0.5119], ["C", 0.5, 0.1667, 0.5119], ["C", 0.6667, 0.5, 0.5119], ["C", 0.8333, 0.8333, 0.5119], ["C", 0.6667, 1.0, 0.5119], ["C", 0.8333, 0.3333, 0.5119], ["C", 0.0, 0.6667, 0.5119], ["C", 0.0, 0.1667, 0.5119], ["Si", 0.1667, 0.5, 0.472], ["Si", 0.3333, 0.8333, 0.472], ["Si", 0.1667, 1.0, 0.472], ["Si", 0.3333, 0.3333, 0.472], ["Si", 0.5, 0.6667, 0.472], ["Si", 0.5, 0.1667, 0.472], ["Si", 0.6667, 0.5, 0.472], ["Si", 0.8333, 0.8333, 0.472], ["Si", 0.6667, 1.0, 0.472], ["Si", 0.8333, 0.3333, 0.472], ["Si", 0.0, 0.6667, 0.472], ["Si", 0.0, 0.1667, 0.472], ["C", 0.1667, 0.6667, 0.4587], ["C", 0.3333, 0.0, 0.4587], ["C", 0.1667, 0.1667, 0.4587], ["C", 0.3333, 0.5, 0.4587], ["C", 0.5, 0.8333, 0.4587], ["C", 0.5, 0.3333, 0.4587], ["C", 0.6667, 0.6667, 0.4587], ["C", 0.8333, 0.0, 0.4587], ["C", 0.6667, 0.1667, 0.4587], ["C", 0.8333, 0.5, 0.4587], ["C", 0.0, 0.8333, 0.4587], ["C", 0.0, 0.3333, 0.4587], ["Si", 0.1667, 0.6667, 0.4188], ["Si", 0.3333, 0.0, 0.4188], ["Si", 0.1667, 0.1667, 0.4188], ["Si", 0.3333, 0.5, 0.4188], ["Si", 0.5, 0.8333, 0.4188], ["Si", 0.5, 0.3333, 0.4188], ["Si", 0.6667, 0.6667, 0.4188], ["Si", 0.8333, 0.0, 0.4188], ["Si", 0.6667, 0.1667, 0.4188], ["Si", 0.8333, 0.5, 0.4188], ["Si", 0.0, 0.8333, 0.4188], ["Si", 0.0, 0.3333, 0.4188], ["C", 1.0, 0.5, 0.4057], ["C", 0.1667, 0.8333, 0.4057], ["C", 0.0, 0.0, 0.4057], ["C", 0.1667, 0.3333, 0.4057], ["C", 0.3333, 0.6667, 0.4057], ["C", 0.3333, 0.1667, 0.4057], ["C", 0.5, 0.5, 0.4057], ["C", 0.6667, 0.8333, 0.4057], ["C", 0.5, 1.0, 0.4057], ["C", 0.6667, 0.3333, 0.4057], ["C", 0.8333, 0.6667, 0.4057], ["C", 0.8333, 0.1667, 0.4057], ["Si", 1.0, 0.5, 0.3657], ["Si", 0.1667, 0.8333, 0.3657], ["Si", 0.0, 0.0, 0.3657], ["Si", 0.1667, 0.3333, 0.3657], ["Si", 0.3333, 0.6667, 0.3657], ["Si", 0.3333, 0.1667, 0.3657], ["Si", 0.5, 0.5, 0.3657], ["Si", 0.6667, 0.8333, 0.3657], ["Si", 0.5, 1.0, 0.3657], ["Si", 0.6667, 0.3333, 0.3657], ["Si", 0.8333, 0.6667, 0.3657], ["Si", 0.8333, 0.1667, 0.3657], ["C", 0.1667, 0.6667, 0.3524], ["C", 0.3333, 0.0, 0.3524], ["C", 0.1667, 0.1667, 0.3524], ["C", 0.3333, 0.5, 0.3524], ["C", 0.5, 0.8333, 0.3524], ["C", 0.5, 0.3333, 0.3524], ["C", 0.6667, 0.6667, 0.3524], ["C", 0.8333, 0.0, 0.3524], ["C", 0.6667, 0.1667, 0.3524], ["C", 0.8333, 0.5, 0.3524], ["C", 0.0, 0.8333, 0.3524], ["C", 0.0, 0.3333, 0.3524], ["H", 0.1667, 0.6667, 0.3298], ["H", 0.3333, 0.0, 0.3298], ["H", 0.1667, 0.1667, 0.3298], ["H", 0.3333, 0.5, 0.3298], ["H", 0.5, 0.8333, 0.3298], ["H", 0.5, 0.3333, 0.3298], ["H", 0.6667, 0.6667, 0.3298], ["H", 0.8333, 0.0, 0.3298], ["H", 0.6667, 0.1667, 0.3298], ["H", 0.8333, 0.5, 0.3298], ["H", 0.0, 0.8333, 0.3298], ["H", 0.0, 0.3333, 0.3298], ["Si", 0.9966, 0.4977, 0.9983], ["Si", 0.1687, 0.835, 0.9981], ["Si", 0.0049, 0.0042, 0.0024], ["Si", 0.1679, 0.3357, 0.9998], ["Si", 0.3272, 0.6635, 0.9998], ["Si", 0.3377, 0.1684, 0.0013], ["Si", 0.5004, 0.5054, 1.0], ["Si", 0.6714, 0.8357, 0.0011], ["Si", 0.5049, 0.9993, 0.9991], ["Si", 0.6663, 0.3327, 0.9989], ["Si", 0.8363, 0.6704, 0.9996], ["Si", 0.8352, 0.1672, 0.9994], ["C", 0.1628, 0.6668, 0.0124], ["C", 0.3365, 0.9999, 0.0124], ["C", 0.1703, 0.1692, 0.0139], ["C", 0.3327, 0.5007, 0.0135], ["C", 0.5009, 0.8313, 0.0125], ["C", 0.5019, 0.3368, 0.0128], ["C", 0.6697, 0.6685, 0.0134], ["C", 0.8366, 0.002, 0.0138], ["C", 0.6681, 0.1673, 0.0129], ["C", 0.8326, 0.5015, 0.0121], ["C", 0.0033, 0.8357, 0.013], ["C", 0.0012, 0.3349, 0.0127], ["Si", 0.1654, 0.6664, 0.0525], ["Si", 0.3339, 0.9995, 0.0527], ["Si", 0.1673, 0.1673, 0.0535], ["Si", 0.3328, 0.4999, 0.053], ["Si", 0.5001, 0.8328, 0.0527], ["Si", 0.5006, 0.3341, 0.0529], ["Si", 0.6672, 0.6666, 0.0531], ["Si", 0.8337, 0.0004, 0.0534], ["Si", 0.6668, 0.1669, 0.0526], ["Si", 0.8331, 0.5002, 0.0525], ["Si", 0.0007, 0.8332, 0.053], ["Si", 0.0003, 0.3341, 0.0526], ["C", 0.1667, 0.5, 0.0663], ["C", 0.3333, 0.8333, 0.0663], ["C", 0.1667, 1.0, 0.0663], ["C", 0.3333, 0.3333, 0.0663], ["C", 0.5, 0.6667, 0.0663], ["C", 0.5, 0.1667, 0.0663], ["C", 0.6667, 0.5, 0.0663], ["C", 0.8333, 0.8333, 0.0663], ["C", 0.6667, 1.0, 0.0663], ["C", 0.8333, 0.3333, 0.0663], ["C", 0.0, 0.6667, 0.0663], ["C", 0.0, 0.1667, 0.0663], ["Si", 0.1667, 0.5, 0.1063], ["Si", 0.3333, 0.8333, 0.1063], ["Si", 0.1667, 1.0, 0.1063], ["Si", 0.3333, 0.3333, 0.1063], ["Si", 0.5, 0.6667, 0.1063], ["Si", 0.5, 0.1667, 0.1063], ["Si", 0.6667, 0.5, 0.1063], ["Si", 0.8333, 0.8333, 0.1063], ["Si", 0.6667, 1.0, 0.1063], ["Si", 0.8333, 0.3333, 0.1063], ["Si", 0.0, 0.6667, 0.1063], ["Si", 0.0, 0.1667, 0.1063], ["C", 0.1667, 0.6667, 0.1196], ["C", 0.3333, 0.0, 0.1196], ["C", 0.1667, 0.1667, 0.1196], ["C", 0.3333, 0.5, 0.1196], ["C", 0.5, 0.8333, 0.1196], ["C", 0.5, 0.3333, 0.1196], ["C", 0.6667, 0.6667, 0.1196], ["C", 0.8333, 0.0, 0.1196], ["C", 0.6667, 0.1667, 0.1196], ["C", 0.8333, 0.5, 0.1196], ["C", 0.0, 0.8333, 0.1196], ["C", 0.0, 0.3333, 0.1196], ["Si", 0.1667, 0.6667, 0.1594], ["Si", 0.3333, 0.0, 0.1594], ["Si", 0.1667, 0.1667, 0.1594], ["Si", 0.3333, 0.5, 0.1594], ["Si", 0.5, 0.8333, 0.1594], ["Si", 0.5, 0.3333, 0.1594], ["Si", 0.6667, 0.6667, 0.1594], ["Si", 0.8333, 0.0, 0.1594], ["Si", 0.6667, 0.1667, 0.1594], ["Si", 0.8333, 0.5, 0.1594], ["Si", 0.0, 0.8333, 0.1594], ["Si", 0.0, 0.3333, 0.1594], ["C", 1.0, 0.5, 0.1726], ["C", 0.1667, 0.8333, 0.1726], ["C", 0.0, 0.0, 0.1726], ["C", 0.1667, 0.3333, 0.1726], ["C", 0.3333, 0.6667, 0.1726], ["C", 0.3333, 0.1667, 0.1726], ["C", 0.5, 0.5, 0.1726], ["C", 0.6667, 0.8333, 0.1726], ["C", 0.5, 1.0, 0.1726], ["C", 0.6667, 0.3333, 0.1726], ["C", 0.8333, 0.6667, 0.1726], ["C", 0.8333, 0.1667, 0.1726], ["Si", 1.0, 0.5, 0.2125], ["Si", 0.1667, 0.8333, 0.2125], ["Si", 0.0, 0.0, 0.2125], ["Si", 0.1667, 0.3333, 0.2125], ["Si", 0.3333, 0.6667, 0.2125], ["Si", 0.3333, 0.1667, 0.2125], ["Si", 0.5, 0.5, 0.2125], ["Si", 0.6667, 0.8333, 0.2125], ["Si", 0.5, 1.0, 0.2125], ["Si", 0.6667, 0.3333, 0.2125], ["Si", 0.8333, 0.6667, 0.2125], ["Si", 0.8333, 0.1667, 0.2125], ["C", 0.1667, 0.6667, 0.2258], ["C", 0.3333, 0.0, 0.2258], ["C", 0.1667, 0.1667, 0.2258], ["C", 0.3333, 0.5, 0.2258], ["C", 0.5, 0.8333, 0.2258], ["C", 0.5, 0.3333, 0.2258], ["C", 0.6667, 0.6667, 0.2258], ["C", 0.8333, 0.0, 0.2258], ["C", 0.6667, 0.1667, 0.2258], ["C", 0.8333, 0.5, 0.2258], ["C", 0.0, 0.8333, 0.2258], ["C", 0.0, 0.3333, 0.2258], ["H", 0.1667, 0.6667, 0.2484], ["H", 0.3333, 0.0, 0.2484], ["H", 0.1667, 0.1667, 0.2484], ["H", 0.3333, 0.5, 0.2484], ["H", 0.5, 0.8333, 0.2484], ["H", 0.5, 0.3333, 0.2484], ["H", 0.6667, 0.6667, 0.2484], ["H", 0.8333, 0.0, 0.2484], ["H", 0.6667, 0.1667, 0.2484], ["H", 0.8333, 0.5, 0.2484], ["H", 0.0, 0.8333, 0.2484], ["H", 0.0, 0.3333, 0.2484], ["O", 0.5157, 0.5665, 0.9038], ["Pr", 0.0703, 0.3606, 0.7583], ["Pr", 0.5296, 0.386, 0.9318], ["O", 0.879, 0.7579, 0.8166], ["Pr", 0.0146, 0.6538, 0.9295], ["O", 0.0575, 0.5597, 0.7455], ["O", 0.1697, 0.3188, 0.9655], ["Pr", 0.8599, 0.0961, 0.8264], ["O", 0.6427, 0.8291, 0.6156], ["O", 0.5098, 0.8854, 0.6814], ["O", 0.3909, 0.8274, 0.9061], ["O", 0.0081, 0.0097, 0.6139], ["Al", 0.1479, 0.0922, 0.7771], ["Pr", 0.8405, 0.8825, 0.6463], ["Pr", 0.817, 0.2857, 0.9309], ["O", 0.0704, 0.1733, 0.7979], ["O", 0.4089, 0.6604, 0.8337], ["Pr", 0.4856, 0.8603, 0.8607], ["O", 0.2373, 0.1927, 0.9174], ["O", 0.1873, 0.3441, 0.6135], ["O", 0.3497, 0.501, 0.6683], ["O", 0.0138, 0.0109, 0.9658], ["Pr", 0.9612, 0.5091, 0.8592], ["Pr", 0.531, 0.2418, 0.8581], ["O", 0.5081, 0.9887, 0.9646], ["O", 0.6128, 0.9512, 0.8129], ["O", 0.7703, 0.5118, 0.9112], ["Al", 0.7407, 0.5762, 0.8137], ["O", 0.6434, 0.2935, 0.6115], ["O", 0.8586, 0.3836, 0.6672], ["O", 0.812, 0.2219, 0.779], ["Al", 0.2282, 0.5833, 0.8216], ["O", 0.1308, 0.4204, 0.8418], ["O", 0.1365, 0.681, 0.8236], ["O", 0.2706, 0.488, 0.728], ["Pr", 0.7835, 0.5002, 0.6354], ["O", 0.858, 0.8704, 0.9152], ["O", 0.9775, 0.487, 0.9638], ["O", 0.9193, 0.1709, 0.9023], ["O", 0.4552, 0.8527, 0.7589], ["Al", 0.9784, 0.1218, 0.696], ["O", 0.4789, 0.1197, 0.7439], ["O", 0.1727, 0.2309, 0.6907], ["O", 0.3781, 0.9978, 0.8441], ["O", 0.006, 0.7367, 0.8786], ["O", 0.577, 0.5357, 0.7961], ["Pr", 0.3706, 0.0013, 0.9318], ["Al", 0.175, 0.1718, 0.9518], ["O", 0.5135, 0.4892, 0.6135], ["Pr", 0.1605, 0.3103, 0.8857], ["O", 0.6587, 0.3267, 0.9645], ["Al", 0.8825, 0.8755, 0.7341], ["Pr", 0.0227, 0.7186, 0.7745], ["O", 0.8177, 0.4901, 0.7931], ["O", 0.3098, 0.654, 0.9659], ["O", 0.1801, 0.9624, 0.7945], ["Pr", 0.738, 0.6672, 0.8813], ["Pr", 0.3261, 0.3727, 0.8131], ["O", 0.7548, 0.6007, 0.6775], ["Pr", 0.9514, 0.5956, 0.7045], ["Al", 0.3145, 0.4104, 0.7013], ["O", 0.7205, 0.9077, 0.8692], ["Pr", 0.3922, 0.7243, 0.6486], ["O", 0.9178, 0.9336, 0.6978], ["Al", 0.7544, 0.3078, 0.8031], ["Al", 0.3059, 0.9915, 0.6286], ["O", 0.5037, 0.5231, 0.9658], ["Pr", 0.2718, 0.0631, 0.7128], ["Pr", 0.3099, 0.7213, 0.7199], ["O", 0.7093, 0.494, 0.8471], ["O", 0.3237, 0.1425, 0.6098], ["Pr", 0.3635, 0.3057, 0.6451], ["O", 0.8509, 0.6997, 0.9644], ["O", 0.3158, 0.2481, 0.77], ["O", 0.9247, 0.1945, 0.723], ["O", 0.829, 0.1769, 0.6142], ["O", 0.1773, 0.8315, 0.6127], ["O", 0.5567, 0.1932, 0.9051], ["Pr", 0.5677, 0.3672, 0.7571], ["O", 0.7933, 0.2724, 0.8375], ["O", 0.841, 0.7092, 0.6122], ["Pr", 0.5528, 0.7467, 0.7865], ["O", 0.8358, 0.1591, 0.9657], ["O", 0.1687, 0.8398, 0.9631], ["O", 0.3019, 0.0412, 0.663], ["O", 0.0605, 0.009, 0.7462], ["Pr", 0.4206, 0.0039, 0.7919], ["Pr", 0.4872, 0.7184, 0.9365], ["O", 0.0307, 0.472, 0.9017], ["O", 0.1766, 0.6276, 0.6746], ["O", 0.0113, 0.0563, 0.8625], ["O", 0.4615, 0.3842, 0.7098], ["O", 0.1707, 0.8279, 0.7233], ["O", 0.4681, 0.9843, 0.6153], ["O", 0.8636, 0.7049, 0.7408], ["O", 0.264, 0.532, 0.7887], ["O", 0.5718, 0.3123, 0.6637], ["O", 0.3373, 0.2786, 0.8553], ["Al", 0.8779, 0.0032, 0.89], ["O", 0.6948, 0.8424, 0.966], ["Pr", 0.0529, 0.3785, 0.6499], ["Pr", 0.1129, 0.9112, 0.8444], ["Pr", 0.6708, 0.1465, 0.6511], ["O", 0.5664, 0.2435, 0.8028], ["O", 0.8871, 0.1225, 0.6651], ["O", 0.7224, 0.3986, 0.7198], ["Pr", 0.6869, 0.0715, 0.7396], ["Al", 0.8547, 0.8585, 0.9516], ["Al", 0.6285, 0.4282, 0.6928], ["O", 0.3295, 0.1683, 0.9661], ["O", 0.7408, 0.8888, 0.7512], ["O", 0.0031, 0.5038, 0.6138]]}, "definitions": "The barrier for holes is the channel's valence edge less the insulator's, and that for electrons is the insulator's conduction edge less the channel's. By our own rule, the glass's valence edge passes over one filled level for every 20 anions, which in oxides usually puts it 0.2 to 0.7 eV under the highest, and with nitrogen can put it further. Its conduction edge passes over up to as many empty levels that are spread over fewer than ten atoms.", "run_times": ["r²SCAN and HSE06 on the channel's crystal in our DFT code (8 atoms): 8 s on 16 vCPUs (Intel Xeon).", "melt, quench and vibrations of the glass with PET-MAD, 6 runs (100 atoms): 1,704 to 2,248 s each on 4 vCPUs (AMD EPYC).", "r²SCAN relaxation of the glass in our DFT code, 6 runs (100 atoms): 174 to 504 s each on 16 vCPUs (AMD EPYC).", "levels of the glass in our DFT code, once with HSE06 and twice with dielectric-dependent PBE0, 6 runs (100 atoms): 369 to 970 s each on 16 vCPUs (AMD EPYC, Intel Xeon).", "melt and quench of the insulator on the channel with PET-MAD, 10 runs (280 atoms): 522 to 3,411 s each on 16 vCPUs (AMD EPYC, Intel Xeon).", "r²SCAN relaxation of the stack in our DFT code, 10 runs (376 atoms): 216 to 668 s each on 16 vCPUs (AMD EPYC, Intel Xeon)."]}